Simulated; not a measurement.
{"formula": "Al4C3", "space_group": "R-3m", "property": "pair of antisites", "of": {"defect": "Al and C on each other's sites", "ends_as": "another defect, in which an exchanged atom lies far from the site that it was given", "charge": 0}, "method": {"name": "r²SCAN supercell, relaxed in a fixed cell", "program": "dft", "known_error": "It wasn't checked against measurement; in seven tests a larger cell changed it by up to 0.34 eV, and may change it by more where the two atoms aren't neighbours or leave their sites."}, "notes": ["Two nearby atoms of unlike elements, from among Al and C, were exchanged in a supercell of 84 atoms that repeats every 10.0 Å, and all atoms were relaxed in the fixed cell.", "Only the neutral defect was calculated, though in a crystal with a gap a charged one may cost less.", "An element's sites are numbered in the order in which the structure lists them.", "The remaining notes are on the crystal's structure and ground state.", "The gap in r²SCAN is typically 20 to 30% too narrow, by our tests."], "structure": {"cell": {"a": 3.337, "c": 24.948}, "sites": [["Al", "6c", 0, 0, 0.1301], ["Al", "6c", 0, 0, 0.2935], ["C", "3a", 0, 0, 0], ["C", "6c", 0, 0, 0.2168]], "relaxed_in": "r²SCAN", "starting_structure": "a measured one from the Crystallography Open Database"}, "values": {"energy_to_exchange_two_nearby_atoms_eV": 6.35}, "ground_state": {"method": "r²SCAN", "program": "dft", "energy_above_hull_meV_per_atom": 0, "magnetic_order": "none"}, "notes_on_the_results": {"notes": ["The cheapest pair that stays exchanged is Al2–C1 (2.17 Å), whose exchange takes 6.35 eV.", "The exchanged C ends 1.0 Å from the site that it was given, so the energy is that of what the swap turns into, and not of a plain pair of antisites. The distances that shorten by 0.4 Å or more, to under 3.6 Å, are 1 C–C from 1.91 to 1.27 Å, 1 Al–C from 2.96 to 2.14 Å, 1 Al–Al from 3.98 to 3.37 Å, 1 Al–C from 4.08 to 3.40 Å and 2 C–C from 3.85 to 3.15 Å. One C atom moves by 1.0 Å.", "The crystal's gap in r²SCAN is 1.70 eV, and the swap leaves 2.0 electrons in it, about 0.3 eV above the valence band.", "A learned potential (PET-OMat) gave DFT its first guesses, and found no other low minimum by pushing the atoms around this pair, leaving aside any in which it goes back. Also relaxed: Al2–C2 (3.85 Å), 2.87 eV higher. Al2–C2 (4.35 Å) doesn't count, since on relaxing one of the two atoms goes back to its own site, or to another site of its element, or a like atom takes the site that it left. Al1–C2 (2.16 Å) and Al2–C2 (1.91 Å) don't count, since in that potential one of the two atoms goes back to its own site. Further pairs were relaxed only with that potential, which puts Al1–C2 (1.96 Å) and Al1–C1 (3.25 Å) higher, though it can misrank them. The relaxation kept any symmetry that the pair has, which may be all that stops its atoms from going back."]}, "run_times": {"this_property": ["The learned potential PET-OMat, relaxations of a supercell with an antisite pair, 2 runs (84 atoms): 1.7 min (5 defect positions) and 2.1 min (2 defect positions) on 16 vCPUs (AMD EPYC).", "r²SCAN relaxation in a fixed cell, 5 runs (84 atoms, 9 k-points): from 95 s (10 steps) to 12 min (26 steps) on 16 vCPUs, summing to 20 min.", "r²SCAN single point, 8 runs (84 atoms): from 29 s (16 k-points) to 2.0 min (9 k-points, spin-polarised) on 16 vCPUs, summing to 9.4 min.", "r²SCAN single point, 2 runs (7 atoms): 4 s (108 k-points) and 6 s (192 k-points) on 4 vCPUs (Intel Xeon).", "Together these used 8.7 vCPU-hours.", "Its runs, timed or not, include those on the perfect crystal."]}}